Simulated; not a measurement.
{"formula": "CrNi2Ir", "space_group": "Pmm2", "property": "electric field gradients and quadrupole couplings", "method": {"name": "r²SCAN", "program": "our DFT code", "known_error": "These runs use our DFT code's usual PAW data, as the ground state did."}, "notes": ["The gradients are for atoms at rest. Vzz is the tensor's principal value of largest size. A coupling is the size of eQVzz/h, for the isotope's tabulated quadrupole moment Q (Stone, IAEA, INDC(NDS)-0833, 2021). A site's number counts its element's sites in the structure's order.", "Spin–orbit coupling is left out, which can move the gradients at and beside Ir. In our tests it moved some heavy elements' by next to nothing, and Bi's in Bi₂Se₃ by over half.", "The gradients are those of the magnetic state, whose order, uneven filling of the orbitals or slight distortion can give a site a gradient or an asymmetry that the structure's symmetry forbids. Where it makes a site's atoms differ, the largest is given. An NQR line leaves out the hyperfine field of that order, which would split it.", "The remaining notes are on the crystal's structure and ground state.", "r²SCAN puts the magnetic metals Cr, Fe and Co too low in energy beside many of their compounds, so one that has been made can seem unstable, most of all where that element is among its competing phases.", "r²SCAN can give a metal moments that are too large, or that the real one lacks, and can choose the wrong order."], "caution": "Some of these results are doubtful; see the notes after them.", "structure": {"cell": {"a": 2.626, "b": 3.586, "c": 5.101}, "sites": [["Cr", "1a", 0, 0, 0], ["Ni", "1a", 0, 0, 0.4824], ["Ni", "1d", 0.5, 0.5, 0.2527], ["Ir", "1d", 0.5, 0.5, 0.7462]], "relaxed_in": "r²SCAN", "starting_structure": "a calculated one from the Alexandria database"}, "values": {"sites": {"Cr": {"Vzz_1e21_V_per_m2": 3.07, "asymmetry": 0.5, "isotope": "53Cr", "quadrupole_coupling_size_MHz": 11.1, "highest_NQR_line_MHz": 5.79}, "Ni1": {"Vzz_1e21_V_per_m2": 3.73, "asymmetry": 0.01, "isotope": "61Ni", "quadrupole_coupling_size_MHz": 14.6, "highest_NQR_line_MHz": 7.31}, "Ni2": {"Vzz_1e21_V_per_m2": -1.19, "asymmetry": 0.69, "isotope": "61Ni", "quadrupole_coupling_size_MHz": 4.65, "highest_NQR_line_MHz": 2.51}, "Ir": {"Vzz_1e21_V_per_m2": 8.77, "asymmetry": 0.89, "Vzz_axis": "along b", "isotope": "191Ir", "quadrupole_coupling_size_MHz": 173, "highest_NQR_line_MHz": 97.4}}}, "ground_state": {"method": "r²SCAN", "program": "our DFT code", "energy_above_hull_meV_per_atom": 83, "magnetic_order": "antiferromagnetic"}, "notes_on_the_results": {"notes": ["By Löwdin's projections in our DFT code, Ir's d orbitals hold 7.99 electrons, and dxy + dx²−y² − (dxz + dyz)/2 − dz² is −0.05, with z along the axis of Vzz. These counts move charge from anions to cations, so they compare only between sites with like neighbours, and to about 0.03 electron. A positive imbalance makes Vzz more positive, but uneven p orbitals, which aren't counted, often outweigh it.", "The gradient at Ir is less sure than the known error says.", "The gradient at Ni1 and Ni2 is less sure than the known error says. In our repeats of gradients over 0.3 × 10²¹ V/m² that passed our other checks, our DFT code's and VASP's sizes differed by over a quarter at 17 of 48 sites of Ni, against 4% of the sites of most other elements.", "At Cr, Ni1 and Ni2, a coarser mesh of k-points may change the gradient by up to a quarter, or by 0.04 × 10²¹ V/m² where it is small.", "Where the asymmetry is near 1, Vzz's sign and axis say little."]}, "run_times": {"this_property": ["Our DFT code, r²SCAN single point with electric field gradients (8 atoms, 4,096 k-points, spin-polarised): 3.9 min on 16 vCPUs (Intel Xeon).", "Our DFT code, r²SCAN single point with electric field gradients on a coarser k-mesh as a check (8 atoms, 1,960 k-points, spin-polarised): 2.6 min on 16 vCPUs (Intel Xeon).", "Our DFT code, r²SCAN single point (8 atoms, 960 k-points, spin-polarised): 83 s on 16 vCPUs (Intel Xeon).", "Together these used 2.1 vCPU-hours."]}}